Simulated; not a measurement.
{"formula": "SrGe7P12", "space_group": "R-3", "property": "dielectric response", "method": {"name": "r²SCAN perturbation theory, at 0 K", "program": "dft", "known_error": "In our tests against measurements, in r²SCAN, electronic permittivities of main-group and closed-shell compounds were typically 4% too high (65 crystals)."}, "notes": ["In our tests on crystals that have gaps under 1.5 eV and no Pb or Bi, the electronic permittivity was up to 40% off.", "The indices and the reflectance, at normal incidence, hold well below the gap and above the vibrations, and the polarisability is by Clausius and Mossotti's relation. A single permittivity is a mean over directions, and the single index and the reflectance follow from the mean electronic permittivity. The principal indices are listed lowest first, and the birefringence is their spread.", "Tensors have x along a and y in the plane of a and b, and a Born tensor is that of the atom at its site's listed position, with a row for each direction of the field. An element's sites are numbered in the structure's order.", "The listed frequencies are harmonic, at Γ and transverse, with each degenerate set given once. Stability away from Γ wasn't calculated.", "The remaining notes are on the crystal's structure and ground state.", "The gap in r²SCAN is typically 20 to 30% too narrow, by our tests."], "caution": "Some of these results are doubtful; see the notes after them.", "values": {"static_permittivity": null, "electronic_permittivity": 11.6, "ionic_permittivity": null, "refractive_index": 3.4, "principal_refractive_indices": [3.222, 3.486, 3.486], "birefringence": 0.264, "reflectance_below_the_gap": 0.298, "electronic_polarisability_Å3_per_formula_unit": 79.9, "static_permittivity_tensor": null, "electronic_permittivity_tensor": [[12.2, 0, 0], [0, 12.2, 0], [0, 0, 10.4]], "born_charges_e": [{"site": "Sr", "mean": 3.39, "tensor": [[3.12, -0.03, 0], [0.03, 3.12, 0], [0, 0, 3.95]]}, {"site": "Ge1", "mean": 3.51, "tensor": [[3.87, 0.39, 0], [-0.39, 3.87, 0], [0, 0, 2.8]]}, {"site": "Ge2", "mean": 1.32, "tensor": [[1.61, 0.44, 0.49], [0.36, 1.11, 0.25], [0.5, 0.58, 1.25]]}, {"site": "P1", "mean": -1.08, "tensor": [[-1.46, -0.08, -0.17], [0.04, -1.03, 0.2], [-0.34, 0.15, -0.74]]}, {"site": "P2", "mean": -1.39, "tensor": [[-0.83, 0.01, -0.21], [0.09, -1.72, 0.15], [0.03, -0.11, -1.63]]}], "infrared_active_frequencies_cm-1": [19, 64, 96, 101, 109, 127, 137, 159, 188, 191, 221, 255, 319, 330, 351, 369, 387, 391, 432, 436], "permittivity_that_each_adds": null, "other_optical_frequencies_cm-1": [99, 126, 139, 149, 175, 176, 230, 243, 254, 262, 331, 334, 363, 363, 387, 398, 436, 439], "highest_polar_longitudinal_frequency_cm-1": 436}, "structure": {"cell": {"a": 12.709, "c": 9.214}, "sites": [["Sr", "3a", 0, 0, 0], ["Ge", "3b", 0, 0, 0.5], ["Ge", "18f", 0.0302, 0.429, 0.0465], ["P", "18f", 0.0046, 0.5696, 0.7033], ["P", "18f", 0.0664, 0.8949, 0.6853]], "relaxed_in": "r²SCAN", "starting_structure": "a guess, made by putting other elements into another crystal's structure, and relaxing or resizing it with learned potentials"}, "ground_state": {"method": "r²SCAN", "program": "dft", "energy_above_hull_meV_per_atom": 0, "magnetic_order": "none"}, "notes_on_the_results": {"notes": ["The least direct gap is only 1.36 eV in r²SCAN, whose gaps are usually too narrow, so the electronic permittivity and the figures that grow with it may be too large. In our tests r²SCAN's ε∞ was 7% above measurement in GaAs, but 29% in Cu₂O, whose band edge has d states.", "The static permittivity is too unsure to count as a result. A polar vibration, at 19 cm⁻¹, is too near zero to tell whether the crystal would distort, since for such a vibration a real frequency under 20 cm⁻¹ can't be told from an imaginary one. As calculated, the static permittivity would be 45.0 in the plane of a and b and 15.8 along c, with a mean of 35.3. The polar vibrations' mean frequency, weighted by what each adds and taken over inverse squares, is only roughly 21 cm⁻¹.", "The lowest optical vibration's kinetic energy is 90% Sr, and the highest one's 100% P.", "The structure's symmetry forbids piezoelectricity."]}, "run_times": {"this_property": ["r²SCAN DFPT Γ-point phonons, permittivity and Born charges with their ground state (20 atoms, 4×4×4 k-mesh, further k-points of its own for the field's response): 2.4 min on 16 vCPUs (Intel Xeon).", "r²SCAN DFPT Γ-point phonons with their ground state (20 atoms, 208 k-points): 4.3 min on 16 vCPUs (Intel Xeon).", "Together these used 1.8 vCPU-hours."]}}